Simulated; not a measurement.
{"formula": "Bi4V2O11", "space_group": "Cm", "property": "phonon spectrum", "method": {"name": "harmonic phonons by finite displacements in r²SCAN", "program": "Our DFT code for the forces and phonopy 4.13 for the interpolation, with our own scripts for the force constants and sums", "known_error": "In our tests of r²SCAN, 11 of 136 crystals with a measured structure had an imaginary mode, and in 7 crystals whose lowest mode was at 20i to 73i cm⁻¹, VASP's lay within 9 cm⁻¹ of it."}, "notes": ["The LO–TO splitting is from Born charges and ε∞ found by perturbation theory in our DFT code with r²SCAN.", "The optical frequencies at Γ are without the shift of the longitudinal modes.", "The zone's boundary is listed only where a wave doubles the cell.", "Wavevectors q are in the reciprocal axes of the conventional cell. After ≡ comes the shortest equivalent one.", "The vibrations are calculated without spin–orbit coupling, which can shift them with such heavy atoms.", "The remaining notes are on the crystal's structure and ground state.", "With spin–orbit coupling a gap in r²SCAN is usually too narrow, so it needn't be nearer the real one than the gap without."], "caution": "Some of these results are doubtful; see the notes after them.", "values": {"has_imaginary_modes": null, "highest_frequency_cm-1": 974, "optical_frequencies_at_gamma_cm-1": [54, 66, 69, 74, 76, 92, 92, 104, 111, 117, 126, 140, 144, 146, 155, 159, 168, 169, 216, 233, 246, 271, 273, 273, 295, 298, 310, 317, 350, 359, 373, 378, 384, 416, 418, 425, 445, 468, 512, 524, 524, 682, 756, 804, 816, 822, 898, 954], "highest_longitudinal_frequency_at_gamma_cm-1": 959, "frequencies_at_zone_boundary_cm-1": {"q = (0, 0, 1/2)": [13, 46, 46, 48, 70, 73, 78, 88, 90, 97, 99, 113, 119, 130, 130, 140, 142, 156, 166, 192, 196, 212, 222, 223, 257, 263, 303, 316, 322, 331, 353, 355, 370, 378, 388, 402, 414, 427, 439, 447, 481, 502, 520, 529, 718, 756, 804, 808, 840, 929, 951], "q = (1/2, 1/2, 1/2)": [19, 46, 57, 58, 63, 65, 68, 71, 86, 89, 99, 105, 113, 121, 137, 149, 154, 160, 172, 183, 197, 227, 242, 261, 279, 293, 298, 310, 334, 345, 360, 376, 380, 386, 398, 412, 416, 418, 433, 441, 478, 487, 500, 546, 694, 750, 803, 810, 846, 886, 974], "q = (1, 0, 0) ≡ (0, 1, 0)": [23, 35, 49, 66, 68, 71, 75, 80, 96, 98, 103, 121, 122, 132, 141, 146, 148, 157, 158, 180, 186, 208, 213, 252, 267, 272, 275, 296, 302, 304, 316, 355, 357, 376, 378, 407, 411, 422, 433, 436, 505, 516, 521, 554, 681, 759, 804, 823, 898, 910, 954], "q = (1, 0, 1/2) ≡ (0, 1, 1/2)": [24, 27, 54, 55, 58, 65, 77, 84, 89, 99, 108, 110, 114, 124, 134, 134, 153, 162, 176, 194, 198, 212, 217, 229, 250, 267, 293, 310, 323, 340, 353, 356, 367, 388, 392, 395, 410, 426, 441, 457, 460, 489, 507, 536, 710, 765, 805, 824, 833, 926, 949], "q = (1/2, 1/2, 0)": [29, 41, 50, 54, 66, 71, 80, 84, 89, 101, 104, 114, 117, 121, 125, 144, 148, 154, 162, 187, 196, 220, 228, 257, 260, 270, 293, 307, 316, 327, 330, 360, 378, 384, 391, 402, 412, 422, 435, 449, 462, 508, 520, 536, 716, 756, 814, 819, 826, 926, 949]}, "dispersion_cm-1": {"(ζ, 0, 0)": {"ζ = 0": [0, 0, 0, 54, 68, 69, 74, 84, 92, 92, 104, 117, 125, 130, 141, 146, 146, 155, 159, 169, 179, 218, 233, 246, 271, 273, 294, 298, 305, 317, 340, 358, 363, 375, 384, 413, 416, 418, 442, 445, 468, 517, 524, 526, 728, 756, 811, 816, 842, 911, 959], "ζ = 1/2*": [28, 45, 47, 51, 66, 75, 77, 84, 90, 103, 105, 110, 115, 121, 132, 137, 149, 156, 162, 187, 195, 221, 227, 256, 263, 270, 293, 305, 322, 323, 330, 361, 379, 382, 393, 398, 418, 420, 432, 454, 458, 508, 521, 536, 716, 755, 814, 819, 826, 926, 950], "ζ = 1": [23, 35, 49, 66, 68, 71, 75, 80, 96, 98, 103, 121, 122, 132, 141, 146, 148, 157, 158, 180, 186, 208, 213, 252, 267, 272, 275, 296, 302, 304, 316, 355, 357, 376, 378, 407, 411, 422, 433, 436, 505, 516, 521, 554, 681, 759, 804, 823, 898, 910, 954]}, "(0, ζ, 0)": {"ζ = 0": [0, 0, 0, 54, 65, 69, 76, 81, 92, 97, 106, 111, 126, 140, 144, 144, 155, 159, 168, 168, 175, 216, 237, 246, 271, 273, 276, 295, 301, 310, 318, 350, 359, 373, 378, 396, 416, 422, 425, 445, 507, 512, 524, 553, 682, 758, 804, 822, 898, 910, 954], "ζ = 1/2*": [14, 25, 34, 61, 64, 68, 78, 81, 92, 100, 102, 115, 128, 134, 143, 145, 150, 156, 163, 173, 182, 214, 225, 249, 263, 273, 280, 293, 304, 308, 316, 352, 359, 373, 378, 400, 416, 422, 427, 442, 506, 514, 523, 554, 681, 759, 804, 823, 898, 910, 954], "ζ = 1": [23, 35, 49, 66, 68, 71, 75, 80, 96, 98, 103, 121, 122, 132, 141, 146, 148, 157, 158, 180, 186, 208, 213, 252, 267, 272, 275, 296, 302, 304, 316, 355, 357, 376, 378, 407, 411, 422, 433, 436, 505, 516, 521, 554, 681, 759, 804, 823, 898, 910, 954]}, "(0, 0, ζ)": {"ζ = 0": [0, 0, 0, 54, 66, 69, 74, 87, 92, 104, 105, 117, 118, 126, 143, 146, 146, 155, 160, 169, 183, 216, 233, 253, 271, 273, 273, 298, 308, 317, 332, 359, 373, 378, 384, 416, 418, 425, 428, 445, 468, 520, 524, 524, 720, 756, 806, 816, 855, 916, 954], "ζ = 1/4*": [20, 27, 49, 53, 64, 70, 80, 83, 91, 99, 104, 112, 121, 128, 133, 142, 150, 153, 170, 179, 180, 215, 237, 240, 255, 268, 294, 308, 313, 329, 335, 353, 371, 381, 382, 411, 419, 427, 439, 439, 472, 510, 524, 528, 719, 756, 806, 810, 847, 924, 952], "ζ = 1/2": [13, 46, 46, 48, 70, 73, 78, 88, 90, 97, 99, 113, 119, 130, 130, 140, 142, 156, 166, 192, 196, 212, 222, 223, 257, 263, 303, 316, 322, 331, 353, 355, 370, 378, 388, 402, 414, 427, 439, 447, 481, 502, 520, 529, 718, 756, 804, 808, 840, 929, 951]}}, "density_of_states": {"bin_width_cm-1": 50, "percent_of_modes": [5, 15, 12, 9, 6, 6, 8, 8, 9, 3, 5, 0, 0, 1, 1, 2, 5, 1, 2, 2], "percent_imaginary": 0.1}, "mean_frequency_cm-1": null, "zero_point_energy_meV_per_atom": null, "vibrational_entropy_J_per_K_mol_atoms": null, "isochoric_heat_capacity_J_per_K_mol_atoms": null}, "structure": {"cell": {"a": 5.68, "b": 15.153, "c": 5.63, "beta": 92.21}, "sites": [["Bi", "4b", 0, 0.1612, 0], ["Bi", "4b", 0.0706, 0.3238, 0.4774], ["V", "2a", 0.0725, 0, 0.5125], ["V", "2a", 0.502, 0, 0.9422], ["O", "2a", 0.2795, 0, 0.119], ["O", "2a", 0.3731, 0, 0.6435], ["O", "2a", 0.9185, 0, 0.7546], ["O", "4b", 0.132, 0.3988, -0.0022], ["O", "4b", 0.3007, 0.2471, 0.2246], ["O", "4b", 0.3202, 0.2501, 0.7071], ["O", "4b", 0.4914, 0.4023, 0.3817]], "relaxed_in": "r²SCAN", "starting_structure": "a calculated one from the Alexandria database"}, "ground_state": {"method": "r²SCAN", "program": "our DFT code", "energy_above_hull_meV_per_atom": 17, "magnetic_order": "none"}, "notes_on_the_results": {"notes": ["The force constants are from frozen waves at 6 distinct wavevectors, on a superlattice that is at least 11 Å across. One more wave was calculated, where the interpolation was imaginary.", "It isn't settled whether any mode is imaginary. The lowest calculated mode is 7i cm⁻¹ at q = (1/5, 1/5, 2/5). That mode's stiffness is within the calculation's noise of zero. It has 50% of its kinetic energy on O and 48% on Bi. O moves furthest.", "The sums over the modes don't count as values, since they need every mode to be real, which is in doubt. With every imaginary mode taken as a real one of the same size, the sums over the zone give a mean frequency of 324 cm⁻¹, a zero-point energy of 60.2 meV per atom, and at 298 K an entropy of 25.5 and a heat capacity of 19.7 J/(K·mol of atoms). The lowest gap in the spectrum runs from 554 to 681 cm⁻¹.", "The dispersion's lines are in the reciprocal axes of the conventional cell, and run from Γ up to the wave that doubles the primitive cell. A point with * is interpolated, which is least sure for the lowest branches, and can make a real mode imaginary. At ζ = 0 the longitudinal modes have their shift for that direction. Here the interpolation may well make the lowest modes too soft.", "The remaining notes are on the crystal's structure and ground state.", "The crystal's relaxation moved far from the starting structure.", "Such an estimate is often off by about 10 meV per atom. The estimate rests on a structure that a learned potential relaxed, and DFT didn't.", "Another structure of this formula, one from the Materials Project in space group P2_1/c, lies 11 meV per atom below the crystal.", "Without spin–orbit coupling, a wide gap in r²SCAN of an oxide of Bi is typically within about 10% of the measured edge of absorption."]}, "run_times": {"this_property": ["Our DFT code, r²SCAN single point, 2 runs (17 atoms): 39 s (80 k-points) and 59 s (90 k-points) on 4 vCPUs (AMD EPYC).", "Our DFT code, r²SCAN single point, 293 runs: from 11 s (17 atoms, 80 k-points) to 3.2 min (85 atoms, 18 k-points) on 16 vCPUs, summing to 3.4 h.", "Our DFT code, r²SCAN DFPT permittivity and Born charges with their ground state (17 atoms, 75 k-points, further k-points of its own for the field's response): 24 s on 16 vCPUs (AMD EPYC).", "phonopy, phonon spectrum and thermal properties from given force constants (17 atoms): 7 s on 4 vCPUs (AMD EPYC).", "phonopy, phonon density of states from given force constants (17 atoms): 4 s on 4 vCPUs (AMD EPYC).", "phonopy, phonon dispersion from given force constants (17 atoms): 1 s on 4 vCPUs (AMD EPYC).", "Together these used 55 vCPU-hours."]}}